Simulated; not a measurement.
{"material": "amorphous As₅₀Se₅₀", "family": "infrared chalcogenide glasses", "design": {"base": "As", "second": "Se", "second_percent": 50, "third": null, "third_percent": 0, "fourth": null, "fourth_percent": 0}, "nominal_atomic_percent": {"As": 50.0, "Se": 50.0}, "method": "One cell of this glass, which learned potentials quenched from the melt and DFT then relaxed. One cell's values scatter about the glass's. The melts were cooled under a load, which was chosen to bring six trial glasses near their measured densities. So fast a quench leaves more disorder than a real glass has, and the composition may really crystallise or unmix. VASP then calculated the cells in r²SCAN+rVV10 at one k-point, without spin. A cell counts as relaxed if no force is over 0.15 eV/Å. A learned potential proposes how the ions follow a strain or a field, and directions in which it slides are pinned. That can leave one cell's modulus a fifth too high. The moduli are Voigt's averages, an upper bound. Neighbours are counted within 0.4 Å of the sum of their covalent radii but not across four-membered rings, and their means are over the atoms. The mean bond length averages each kind of bond's median. The formation energy is from the elements' crystals and molecules, whose runs had their own cutoff and k-meshes, with no correction. The electrons' responses are plain r²SCAN's. The spectrum is of independent electrons on a finer mesh, with the empty bands raised by HSE06's shift. Tauc's line is fitted where α is 100,000 to 400,000 per cm. The index is at 1550 nm, from that spectrum alone. The index leaves out the defects' absorption, below the Tauc gap or under 0.25 eV in r²SCAN. A nearly gapless cell's index can be a fifth from the others'.", "check_against_measurements": {"summary": "Against measurements on chalcogenide films and glasses, this method's mean error, and its root-mean-square error in a change, were: density 3% low and 4% (32 cases, and 1 with no value); Young's modulus 14% low and 20% (32 cases); index 7% high and 11% (18 cases); dielectric constant κ 4% high and 24% (8 cases, and 2 with no value); Tauc gap 22% low and 29% (27 cases). Over amorphous materials of all sorts, they were 1% high and 2% for 50 bond lengths, and 1% high and 13% for 53 coordination numbers. Between like materials the Tauc gap did no better than predicting no change. There were too few cases to judge dielectric constant κ. No formation energy or thermal conductivity was compared.", "properties": {"density": {"bar": "met", "least_change_taken_as_resolved": "10%"}, "Young's modulus": {"bar": "missed, with an error in a change of 20%, against a bar of 13% and 44% for predicting no change", "least_change_taken_as_resolved": "22%"}, "refractive index": {"bar": "missed, with an error in a change of 11%, against a bar of 3.5% and 22% for predicting no change", "least_change_taken_as_resolved": "13%"}, "mean bond length": {"bar": "missed, with an error in a change of 2.7% among films, against a bar of 2% and 22% for predicting no change", "least_change_taken_as_resolved": "4%"}, "mean coordination number": {"bar": "missed, with an error in a change of 13% (15% among films), against a bar of 10% and 69% for predicting no change", "least_change_taken_as_resolved": "17%"}}, "failed": {"Tauc gap, between like materials": "an error in a change of 29%, against a bar of 9% and 24% for predicting no change"}}, "atoms_in_the_cell": {"As": 50, "Se": 50}, "density_g_per_cm3": 4.42, "youngs_modulus_gpa": 14.6, "mean_coordination": 2.5, "mean_bond_length_angstrom": 2.442, "formation_energy_ev_per_atom": -0.016, "bulk_modulus_gpa": 12.937, "shear_modulus_gpa": 5.564, "failures": [], "structure_from_the_learned_potential": {"cubic_cell_side_angstrom": 14.209, "positions_angstrom": {"As": [[4.189, 10.907, 1.926], [4.408, 7.382, 9.89], [3.447, 11.016, 13.749], [7.092, 9.279, 7.763], [4.538, 11.426, 8.777], [1.784, 1.475, 11.085], [8.536, 3.051, 8.562], [6.423, 9.193, 13.883], [9.296, 7.047, 4.496], [12.23, 4.659, 0.07], [3.999, 6.314, 3.694], [12.985, 7.939, 4.825], [8.313, 2.165, 12.632], [4.758, 1.775, 12.253], [9.688, 4.375, 6.828], [9.965, 10.685, 5.045], [11.62, 2.9, 6.923], [6.365, 13.843, 10.189], [4.781, 3.652, 1.165], [13.601, 1.89, 10.339], [3.741, 13.94, 3.342], [0.985, 9.142, 12.843], [12.554, 9.154, 6.931], [11.944, 7.056, 0.849], [10.763, 1.497, 5.017], [1.86, 11.332, 5.264], [3.926, 1.276, 6.459], [7.773, 13.438, 4.46], [9.148, 4.548, 2.102], [4.616, 6.997, 7.398], [9.152, 0.133, 6.347], [11.748, 5.209, 10.006], [14.124, 0.798, 14.067], [5.074, 4.13, 12.962], [7.563, 6.41, 2.803], [1.104, 2.967, 14.152], [13.799, 9.391, 2.956], [10.977, 13.669, 8.974], [1.01, 7.001, 10.424], [0.751, 3.096, 7.064], [2.409, 4.837, 6.512], [12.574, 7.534, 12.664], [7.011, 6.732, 7.89], [8.155, 1.01, 1.854], [1.906, 9.224, 3.87], [9.218, 9.874, 12.428], [4.098, 12.912, 10.765], [12.212, 12.008, 12.096], [1.048, 10.607, 10.798], [12.714, 12.391, 4.55]], "Se": [[4.233, 3.509, 7.333], [13.199, 11.439, 6.717], [7.431, 4.337, 13.315], [13.594, 6.257, 8.828], [6.139, 5.32, 4.375], [8.284, 2.83, 3.492], [10.143, 9.441, 7.057], [6.559, 0.708, 13.393], [2.881, 2.139, 1.289], [1.082, 7.839, 5.672], [12.516, 1.662, 12.484], [8.541, 8.05, 13.921], [0.758, 12.66, 3.598], [13.334, 13.899, 9.463], [10.593, 6.74, 11.519], [7.443, 11.306, 13.317], [10.222, 8.97, 3.351], [7.436, 1.729, 6.887], [5.036, 1.516, 4.258], [10.006, 1.577, 9.797], [5.793, 1.98, 10.099], [6.106, 9.934, 9.877], [11.122, 10.563, 13.748], [7.621, 11.1, 4.994], [2.542, 4.472, 4.155], [3.95, 5.893, 1.317], [6.521, 6.176, 10.166], [10.151, 12.708, 11.093], [12.672, 0.223, 5.778], [2.604, 14.186, 9.363], [2.814, 5.481, 10.029], [6.012, 9.373, 2.035], [3.351, 8.694, 13.071], [5.304, 13.044, 1.706], [1.386, 13.873, 12.592], [6.053, 13.101, 7.916], [13.828, 5.459, 12.637], [4.109, 12.251, 5.058], [10.856, 5.431, 3.618], [13.292, 3.998, 5.583], [5.125, 9.095, 6.356], [12.874, 10.366, 10.427], [10.345, 6.161, 8.257], [13.773, 3.736, 1.662], [9.816, 1.577, 0.23], [9.515, 13.462, 2.795], [1.717, 8.98, 9.164], [14.181, 7.409, 1.636], [1.109, 10.968, 0.239], [1.631, 1.292, 5.722]]}}, "structure_relaxed_by_dft": {"cubic_cell_side_angstrom": 14.245, "positions_angstrom": {"As": [[4.215, 10.826, 2.071], [4.265, 7.353, 9.777], [3.401, 11.075, 13.949], [7.165, 9.267, 7.886], [4.434, 11.326, 8.76], [1.797, 1.411, 11.099], [8.597, 3.023, 8.593], [6.514, 9.022, 14.007], [9.358, 6.994, 4.462], [12.321, 4.638, 0.014], [3.969, 6.288, 3.602], [13.068, 8.166, 5.102], [8.104, 1.943, 12.597], [4.654, 1.706, 12.217], [9.761, 4.261, 6.815], [10.059, 10.712, 5.047], [11.728, 2.799, 6.903], [6.346, 13.64, 10.284], [4.807, 3.641, 1.036], [13.663, 1.945, 10.366], [3.825, 13.9, 3.465], [0.974, 9.074, 12.914], [12.738, 9.789, 6.989], [11.928, 7.007, 0.817], [10.757, 1.638, 4.9], [1.668, 11.308, 5.144], [3.974, 1.261, 6.612], [8.058, 13.496, 4.483], [9.185, 4.479, 2.027], [4.647, 7.068, 7.255], [9.696, 14.102, 6.297], [11.832, 5.266, 9.969], [14.197, 0.831, 14.136], [5.02, 4.11, 12.83], [7.649, 6.397, 2.722], [1.172, 2.971, 14.233], [13.748, 9.372, 3.008], [10.74, 14.119, 9.373], [0.916, 7.103, 10.39], [0.821, 3.134, 7.132], [2.478, 4.857, 6.497], [12.588, 7.467, 12.667], [7.023, 6.718, 7.847], [8.216, 0.868, 1.733], [1.891, 9.206, 3.778], [9.365, 9.99, 12.722], [4.01, 12.772, 10.783], [12.249, 12.235, 12.26], [0.945, 10.653, 10.95], [12.73, 12.62, 4.099]], "Se": [[4.283, 3.52, 7.41], [12.984, 12.137, 6.457], [7.397, 4.241, 13.134], [13.326, 6.821, 8.874], [6.18, 5.455, 4.354], [7.988, 2.815, 3.211], [10.322, 9.657, 7.16], [6.303, 0.685, 13.623], [2.941, 2.094, 1.318], [1.185, 7.869, 5.679], [12.633, 1.797, 12.539], [8.759, 8.136, 14.2], [0.833, 12.692, 3.356], [13.156, 14.003, 9.507], [10.586, 6.487, 11.672], [7.393, 11.222, 13.491], [10.327, 8.938, 3.4], [7.881, 1.204, 7.231], [5.114, 1.422, 4.421], [10.316, 2.154, 10.103], [5.861, 1.766, 10.129], [5.906, 9.752, 9.932], [11.18, 10.912, 14.025], [7.717, 11.168, 4.916], [2.656, 4.357, 4.146], [3.934, 5.865, 1.221], [6.347, 6.103, 10.065], [10.102, 12.935, 11.43], [12.955, 0.724, 4.399], [2.583, 14.132, 9.368], [2.523, 5.448, 9.77], [5.906, 9.166, 2.116], [3.387, 8.819, 13.053], [5.519, 12.867, 2.031], [1.352, 13.876, 12.648], [6.099, 12.908, 7.99], [13.991, 5.471, 12.658], [3.869, 12.31, 5.312], [10.888, 5.317, 3.603], [13.381, 4.007, 5.641], [5.304, 9.198, 6.346], [12.775, 10.528, 10.605], [10.237, 6.066, 8.313], [13.848, 3.748, 1.663], [9.773, 1.527, 0.068], [9.707, 13.478, 2.728], [1.639, 9.137, 9.222], [14.093, 7.302, 1.82], [1.024, 10.885, 0.325], [1.675, 1.237, 5.886]]}}, "run_times": ["melt and quench on a learned NEP in LAMMPS, and an anneal on PET-MAD-S 1.6, 6 runs (100 atoms): 823 to 1,149 s each on 4 vCPUs (AMD EPYC, Intel Xeon).", "r²SCAN+rVV10 relaxation in VASP, 6 runs (100 atoms): 485 to 2,136 s each on 16 vCPUs (AMD EPYC, Intel Xeon).", "r²SCAN response to a field in VASP, with no result, 2 runs: 115 to 6,590 s each on 16 vCPUs (AMD EPYC).", "r²SCAN+rVV10 elastic constants in VASP, 6 runs (100 atoms): 748 to 1,583 s each on 16 vCPUs (AMD EPYC, Intel Xeon).", "HSE06 levels in VASP, 4 runs (100 atoms): 157 to 289 s each on 16 vCPUs (AMD EPYC, Intel Xeon).", "r²SCAN optical spectrum in VASP, 4 runs (100 atoms): 380 to 680 s each on 16 vCPUs (AMD EPYC, Intel Xeon).", "r²SCAN response to a field in VASP, 2 runs (100 atoms): 2,269 to 2,383 s each on 16 vCPUs (AMD EPYC).", "r²SCAN+rVV10 force constants in VASP, 2 runs (100 atoms): 287 to 697 s each on 16 vCPUs (AMD EPYC)."]}